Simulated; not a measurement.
{"formula": "Sr2EuRuO6", "space_group": "P2_1/c", "property": "phonon spectrum", "method": {"name": "harmonic phonons by finite displacements in r²SCAN", "program": "The DFT code for the forces and phonopy 4.13 for the interpolation, with our own scripts for the force constants and sums", "known_error": "In our tests of r²SCAN on magnetic insulators, mostly with a U, the highest optical frequency at Γ, without any longitudinal shift, was typically 1% from the measured one and at worst 35% (17 crystals), and the entropy, which lacks the spins' part, up to 22% too low (4)."}, "notes": ["The force constants are from frozen waves at 8 distinct wavevectors, on a superlattice that is at least 11 Å across.", "The LO–TO splitting is from Born charges and ε∞ found by perturbation theory with PBEsol+U, on the crystal as relaxed in PBEsol+U, with a U of 8.8 eV on Eu and 3.5 eV on Ru, so the longitudinal modes and the highest frequency are less sure than the rest.", "The sums over the modes are given whether or not the crystal survives to each temperature, and leave out anharmonicity, thermal expansion and the spins' part.", "An instability between the calculated wavevectors could be missed, as could a weak one to a uniform strain.", "The Debye temperature is that of a Debye spectrum with the same mean frequency, and can lie far from the usual one, which rests on the sound waves.", "The dispersion's lines are in the reciprocal axes of the conventional cell, and run from Γ up to the wave that doubles the primitive cell. A point with * is interpolated, which is least sure for the lowest branches, and can make a real mode imaginary. At ζ = 0 the longitudinal modes have their shift for that direction.", "Wavevectors q are in the reciprocal axes of the conventional cell.", "The remaining notes are on the crystal's structure and ground state.", "r²SCAN puts Eu's filled 4f levels too high, which narrows the gap of a compound of divalent Eu or closes it, and its volume can be 5% too small. It also binds trivalent Eu too weakly, by about 0.6 eV for each Eu atom beyond its usual error, in our test against measurement.", "Beside the open 4f shell of trivalent Ce, Eu or Yb, the gap in r²SCAN usually opens at the 4f levels, and was 4 to 8 times too narrow in our tests on five oxides.", "r²SCAN can choose the wrong magnetic order, or give one to a crystal that really has none."], "caution": "The crystal's structure or ground state is in some doubt; see the notes after the results.", "values": {"has_imaginary_modes": false, "highest_frequency_cm-1": 712, "optical_frequencies_at_gamma_cm-1": [81, 90, 99, 100, 111, 115, 118, 121, 122, 128, 129, 141, 145, 146, 146, 153, 161, 172, 180, 188, 193, 199, 202, 206, 210, 249, 250, 261, 266, 278, 285, 309, 328, 335, 342, 352, 355, 370, 376, 381, 388, 394, 396, 420, 423, 492, 496, 505, 506, 512, 515, 525, 526, 528, 633, 702, 712], "frequencies_at_zone_boundary_cm-1": {"q = (0, 0, 1/2)": [54, 54, 59, 59, 104, 104, 110, 110, 113, 113, 119, 119, 129, 129, 139, 139, 151, 151, 165, 165, 177, 177, 191, 191, 204, 204, 205, 205, 243, 243, 273, 273, 277, 277, 316, 316, 339, 339, 358, 358, 377, 377, 394, 394, 407, 407, 411, 411, 495, 495, 510, 510, 518, 518, 528, 528, 639, 639, 708, 708], "q = (1/2, 0, 0)": [60, 65, 74, 83, 85, 93, 96, 100, 105, 110, 112, 119, 140, 146, 149, 152, 157, 163, 172, 173, 177, 181, 185, 186, 195, 196, 199, 200, 242, 249, 255, 257, 298, 301, 320, 329, 343, 347, 353, 358, 365, 369, 369, 377, 416, 418, 430, 436, 475, 485, 494, 501, 525, 525, 535, 538, 678, 679, 692, 696], "q = (0, 1/2, 1/2)": [62, 62, 82, 82, 87, 87, 98, 98, 100, 100, 122, 122, 146, 146, 163, 163, 167, 167, 174, 174, 175, 175, 185, 185, 195, 195, 199, 199, 240, 240, 266, 266, 296, 296, 321, 321, 352, 352, 360, 360, 375, 375, 379, 379, 406, 406, 420, 420, 485, 485, 492, 492, 527, 527, 538, 538, 680, 680, 692, 692], "q = (1/2, 1/2, 1/2)": [66, 66, 78, 78, 90, 90, 104, 104, 105, 105, 116, 116, 123, 123, 133, 133, 135, 135, 180, 180, 187, 187, 196, 196, 200, 200, 212, 212, 250, 250, 272, 272, 291, 291, 325, 325, 330, 330, 359, 359, 370, 370, 384, 384, 422, 422, 425, 425, 500, 500, 506, 506, 526, 526, 529, 529, 649, 649, 698, 698], "q = (1/2, 1/2, 0)": [71, 71, 79, 79, 93, 93, 96, 96, 100, 100, 110, 110, 127, 127, 134, 134, 168, 168, 177, 177, 183, 183, 187, 187, 203, 203, 208, 208, 243, 243, 283, 283, 293, 293, 321, 321, 333, 333, 359, 359, 367, 367, 378, 378, 416, 416, 432, 432, 504, 504, 511, 511, 518, 518, 533, 533, 658, 658, 695, 695], "q = (1/2, 0, 1/2)": [72, 72, 76, 76, 92, 92, 96, 96, 108, 108, 119, 119, 131, 131, 148, 148, 157, 157, 169, 169, 178, 178, 182, 182, 199, 199, 206, 206, 243, 243, 274, 274, 283, 283, 330, 330, 351, 351, 352, 352, 359, 359, 379, 379, 422, 422, 433, 433, 480, 480, 508, 508, 523, 523, 532, 532, 673, 673, 696, 696], "q = (0, 1/2, 0)": [73, 73, 81, 81, 89, 89, 96, 96, 104, 104, 118, 118, 126, 126, 158, 158, 160, 160, 171, 171, 181, 181, 185, 185, 195, 195, 215, 215, 238, 238, 272, 272, 301, 301, 320, 320, 336, 336, 371, 371, 376, 376, 382, 382, 405, 405, 422, 422, 485, 485, 506, 506, 520, 520, 538, 538, 674, 674, 695, 695]}, "dispersion_cm-1": {"(ζ, 0, 0)": {"ζ = 0": [0, 0, 0, 81, 90, 99, 100, 111, 115, 118, 121, 122, 128, 133, 141, 145, 146, 148, 153, 161, 172, 180, 190, 199, 200, 206, 210, 237, 249, 250, 261, 266, 278, 286, 309, 328, 335, 342, 355, 359, 374, 381, 388, 394, 396, 407, 420, 423, 492, 496, 506, 511, 515, 525, 526, 528, 633, 678, 702, 712], "ζ = 1/4*": [52, 57, 70, 79, 88, 93, 99, 107, 113, 114, 123, 127, 128, 134, 137, 147, 147, 159, 162, 166, 173, 179, 183, 188, 199, 202, 208, 223, 240, 251, 260, 271, 284, 295, 319, 323, 340, 341, 355, 355, 371, 372, 382, 384, 405, 421, 422, 429, 486, 487, 501, 507, 520, 528, 534, 534, 646, 676, 700, 707], "ζ = 1/2": [60, 65, 74, 83, 85, 93, 96, 100, 105, 110, 112, 119, 140, 146, 149, 152, 157, 163, 172, 173, 177, 181, 185, 186, 195, 196, 199, 200, 242, 249, 255, 257, 298, 301, 320, 329, 343, 347, 353, 358, 365, 369, 369, 377, 416, 418, 430, 436, 475, 485, 494, 501, 525, 525, 535, 538, 678, 679, 692, 696]}, "(0, ζ, 0)": {"ζ = 0": [0, 0, 0, 81, 90, 100, 100, 111, 115, 118, 121, 123, 128, 129, 141, 145, 145, 149, 153, 161, 172, 188, 190, 193, 202, 205, 210, 234, 249, 250, 262, 266, 278, 285, 313, 328, 335, 352, 355, 370, 377, 379, 381, 388, 394, 399, 420, 423, 492, 505, 505, 512, 515, 525, 526, 528, 633, 676, 702, 712], "ζ = 1/4*": [42, 47, 74, 84, 88, 91, 99, 102, 115, 116, 119, 123, 126, 131, 132, 139, 155, 156, 167, 170, 171, 185, 189, 198, 198, 200, 207, 229, 243, 243, 265, 280, 281, 295, 315, 326, 331, 347, 363, 368, 374, 382, 385, 390, 394, 400, 422, 424, 490, 497, 500, 508, 511, 524, 535, 538, 647, 677, 698, 708], "ζ = 1/2": [73, 73, 81, 81, 89, 89, 96, 96, 104, 104, 118, 118, 126, 126, 158, 158, 160, 160, 171, 171, 181, 181, 185, 185, 195, 195, 215, 215, 238, 238, 272, 272, 301, 301, 320, 320, 336, 336, 371, 371, 376, 376, 382, 382, 405, 405, 422, 422, 485, 485, 506, 506, 520, 520, 538, 538, 674, 674, 695, 695]}, "(0, 0, ζ)": {"ζ = 0": [0, 0, 0, 81, 90, 99, 100, 111, 115, 119, 121, 122, 128, 137, 141, 145, 146, 146, 153, 161, 172, 180, 189, 199, 202, 206, 210, 237, 249, 250, 261, 266, 278, 287, 309, 328, 335, 342, 355, 368, 375, 381, 388, 394, 395, 396, 420, 423, 494, 496, 506, 511, 515, 525, 526, 528, 633, 673, 702, 712], "ζ = 1/4*": [29, 32, 62, 73, 79, 100, 106, 110, 111, 118, 123, 128, 132, 136, 139, 141, 146, 147, 157, 165, 169, 180, 190, 196, 200, 205, 209, 224, 245, 248, 266, 270, 277, 284, 311, 324, 336, 342, 355, 365, 375, 380, 394, 395, 396, 399, 417, 420, 494, 496, 508, 511, 515, 522, 528, 528, 631, 661, 704, 711], "ζ = 1/2": [54, 54, 59, 59, 104, 104, 110, 110, 113, 113, 119, 119, 129, 129, 139, 139, 151, 151, 165, 165, 177, 177, 191, 191, 204, 204, 205, 205, 243, 243, 273, 273, 277, 277, 316, 316, 339, 339, 358, 358, 377, 377, 394, 394, 407, 407, 411, 411, 495, 495, 510, 510, 518, 518, 528, 528, 639, 639, 708, 708]}}, "density_of_states": {"bin_width_cm-1": 40, "percent_of_modes": [0, 5, 13, 10, 13, 5, 6, 4, 8, 8, 6, 0, 8, 5, 0, 0, 3, 3]}, "mean_frequency_cm-1": 292, "mean_frequency_by_element_cm-1": {"Sr": 125, "Eu": 149, "Ru": 263, "O": 376}, "debye_temperature_of_the_mean_frequency_K": 560, "widest_gap_cm-1": 92, "branch_groups": [{"branches": 48, "range_cm-1": [0, 436], "kinetic_energy_percent": {"O": 51, "Sr": 25, "Eu": 12, "Ru": 11}}, {"branches": 8, "range_cm-1": [475, 539], "kinetic_energy_percent": {"O": 94}}, {"branches": 2, "range_cm-1": [631, 680], "kinetic_energy_percent": {"O": 93}}, {"branches": 2, "range_cm-1": [692, 712], "kinetic_energy_percent": {"O": 99}}], "zero_point_energy_meV_per_atom": 54.3, "vibrational_free_energy_meV_per_atom": {"50 K": 54, "100 K": 52, "200 K": 40, "298 K": 19, "600 K": -82, "1000 K": -274}, "vibrational_entropy_J_per_K_mol_atoms": {"50 K": 1.9, "100 K": 6.8, "200 K": 16.3, "298 K": 23.9, "600 K": 39.5, "1000 K": 51.8}, "isochoric_heat_capacity_J_per_K_mol_atoms": {"50 K": 4.2, "100 K": 10.2, "200 K": 17.3, "298 K": 20.6, "600 K": 23.7, "1000 K": 24.5}, "isochoric_specific_heat_at_298_K_J_per_g_K": 0.393, "mean_on_site_force_constant_N_per_m": {"Sr": 97, "Eu": 242, "Ru": 529, "O": 158}, "rms_displacement_along_one_axis_at_298_K_Å": {"Sr": 0.09, "Eu": 0.066, "Ru": 0.057, "O": 0.093}, "rms_displacement_along_one_axis_at_0_K_Å": {"Sr": 0.042, "Eu": 0.03, "Ru": 0.03, "O": 0.06}, "rms_displacement_by_axis_at_298_K_Å": {"Sr": {"a": 0.09, "b": 0.09, "c": 0.089}, "Eu": {"a": 0.068, "b": 0.065, "c": 0.068}, "Ru": {"a": 0.058, "b": 0.056, "c": 0.057}, "O": {"a": 0.092, "b": 0.094, "c": 0.092}}}, "structure": {"cell": {"a": 5.786, "b": 5.887, "c": 9.987, "beta": 124.62}, "sites": [["Sr", "4e", 0.2614, 0.0408, 0.7508], ["Eu", "2a", 0, 0, 0], ["Ru", "2d", 0.5, 0, 0.5], ["O", "4e", 0.191, 0.0223, 0.2695], ["O", "4e", 0.272, 0.6929, 0.0412], ["O", "4e", 0.3543, 0.2301, 0.0444]], "relaxed_in": "r²SCAN", "starting_structure": "a calculated one from the Open Quantum Materials Database"}, "ground_state": {"method": "r²SCAN", "program": "dft", "energy_above_hull_meV_per_atom": 0, "magnetic_order": "antiferromagnetic"}, "notes_on_the_results": {"notes": ["The optical frequencies at Γ are without the shift of the longitudinal modes, which takes none above the highest.", "The zone's boundary is listed only where a wave doubles the cell. The softest mode there has 36% of its kinetic energy on Sr, 34% on Eu, 17% on O and 14% on Ru, and moves the atoms mostly along a.", "The forces are those of its calculated antiferromagnetic order at 0 K.", "The remaining notes are on the crystal's structure and ground state.", "Its Eu has a moment of about 6 μB, which marks it as trivalent, or nearly so. The real trivalent ion has no moment in its ground state, since its orbital moment, which is left out here, cancels its spin. r²SCAN also puts its one empty majority-spin 4f level at or just above the Fermi level, which closes any real gap or makes it far too narrow.", "The ground state leaves out spin–orbit coupling, which is strong on Ru, and can change or remove the moments, and with them the order and any gap."]}, "run_times": {"this_property": ["r²SCAN single point, 145 runs (spin-polarised): from 47 s (20 atoms, 192 k-points) to 6.2 min (40 atoms, 96 k-points) on 16 vCPUs, summing to 5.9 h.", "PBEsol+U single point, 4 runs (20 atoms, spin-polarised): from 9 s (24 k-points, light settings) to 47 s (36 k-points) on 4 vCPUs (AMD EPYC), summing to 1.7 min.", "PBEsol+U single point (20 atoms, 150 k-points, spin-polarised): 33 s on 16 vCPUs (AMD EPYC).", "PBEsol+U search for the lowest filling of the orbitals, 2 runs (20 atoms, 8 k-points, spin-polarised, light settings): 9 s to 3.1 min each on 4 vCPUs (AMD EPYC).", "PBEsol+U relaxation (20 atoms, 36 k-points, spin-polarised, 5 steps): 81 s on 16 vCPUs (Intel Xeon).", "PBEsol+U single point with band energies, 2 runs (20 atoms, 150 k-points, spin-polarised): 23 s (bands at 29 k-points) and 37 s (bands at 147 k-points) on 16 vCPUs (AMD EPYC).", "PBEsol+U DFPT permittivity and Born charges with their ground state (20 atoms, 90 k-points, further k-points of its own for the field's response, spin-polarised): 5.9 min on 16 vCPUs (AMD EPYC).", "phonopy, phonon spectrum and thermal properties from given force constants (20 atoms): 5 s on 4 vCPUs (AMD EPYC).", "phonopy, phonon density of states from given force constants (20 atoms): 3 s on 4 vCPUs (AMD EPYC).", "phonopy, phonon dispersion from given force constants (20 atoms): 2 s on 4 vCPUs (AMD EPYC).", "Together these used 97 vCPU-hours."]}}